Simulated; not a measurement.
{"formula": "K2NaFeF6", "space_group": "Fm-3m", "property": "magnetic ordering temperature, exchange couplings and magnons", "method": {"name": "r²SCAN+U (U = 2.5 eV on Fe) fit to collinear orders' energies, with a classical Monte Carlo", "program": "The DFT code and UppASD 6.0.2", "known_error": "On oxides and fluorides with a U it was mostly too low, and came within a quarter of the measured ordering temperature for 7 of 9 in our first test but only 1 of 11 in a second, where it gave 0.1 to 2 times the measured one, and it was far too high for a ferromagnetic iodide."}, "notes": ["These values belong to the calculated collinear order, which may well not be the real one, and another order would have others.", "The couplings are from the energies of collinear orders, with the relaxed crystal held. 10 runs were made, in cells of up to 40 atoms. The k-meshes have 16 to 36 points.", "The model leaves out anisotropy, which can hold a collinear order against a small gain.", "The Curie–Weiss temperature is much rougher than an ordering temperature, and can have the wrong sign where couplings compete.", "A coupling's neighbours are the number of such pairs that an atom of its first site has, on average.", "With the same couplings, quantum spins S would have mean-field and Curie–Weiss temperatures (S + 1)/S times as large as these classical ones.", "With a U the couplings and magnons may still be too strong. Classical spins order too low, which can hide that in the temperature.", "The remaining notes are on the crystal's structure and ground state.", "In our tests on five chlorides and bromides, the gap in r²SCAN with a U was up to 1.5 eV too narrow. We have tested no fluoride, whose gap may be several eV too narrow.", "r²SCAN+U can choose the wrong magnetic order, or give one to a crystal that really has none."], "caution": "Some of these results are doubtful; see the notes after them.", "values": {"neel_temperature_K": null, "mean_field_temperature_K": null, "curie_weiss_temperature_K": -4.9, "model_keeps_the_order": false, "magnon_bandwidth_meV": null, "mean_spins_with_what_they_induce_μB": {"Fe": 5.0}, "chief_couplings": [{"pair": "Fe–Fe", "distance_Å": 5.86, "neighbours": 12, "spins": "67% opposed", "J_meV": -0.1}, {"pair": "Fe–Fe", "distance_Å": 8.29, "neighbours": 6, "spins": "parallel", "J_meV": -0.01}]}, "structure": {"cell": {"a": 8.293}, "sites": [["K", "8c", 0.25, 0.25, 0.25], ["Na", "4a", 0, 0, 0], ["Fe", "4b", 0.5, 0.5, 0.5], ["F", "24e", 0.2666, 0, 0]], "relaxed_in": "r²SCAN+U (U = 2.5 eV on Fe)", "starting_structure": "a calculated one from the Materials Project"}, "ground_state": {"method": "r²SCAN+U", "program": "dft", "energy_above_hull_meV_per_atom": 0, "magnetic_order": "antiferromagnetic"}, "notes_on_the_results": {"notes": ["They are fitted to E = −Σ J e·e over pairs of unit vectors, so a positive J favours parallel spins. There are 2 couplings, out to 8.3 Å, which take in those of longer bonds. The fit misses the energies by 0.00 meV per spin, where those energies span 0.84 meV per spin.", "All of one atom's couplings add up to: Fe +0.38 meV. In such a sum each counts as positive where it favours this order. In the model, parallel spins lie 0.83 meV per spin above this order, with the structure held.", "Cooled in UppASD, the model ends in another collinear order, 0.01 meV per spin below this order. That gain is 5.6% of the cooled state's energy. In that state the Fe–Fe pairs at 5.86 Å that are opposed in this order have a mean cosine of −0.50, and the Fe–Fe pairs at 5.86 Å that are parallel in this order have a mean cosine of 0.00.", "In a classical Monte Carlo (UppASD) the cooled state orders at 0.57 K, against 1.6 K in mean field. Since that state isn't the collinear order that was calculated, neither of its temperatures is given as a value."]}, "run_times": {"this_property": ["r²SCAN+U single point, 6 runs (spin-polarised): from 13 s (20 atoms, 32 k-points) to 28 s (40 atoms, 16 k-points) on 4 vCPUs (AMD EPYC), summing to 1.7 min.", "r²SCAN+U single point, 4 runs (40 atoms, 16 k-points, spin-polarised): 10 to 16 s each on 16 vCPUs (AMD EPYC), summing to 50 s.", "UppASD, classical Heisenberg Monte Carlo temperature scan with the model's ground state (2 spins and 18 couplings per cell, supercells of some thousands of spins): 23 s on 16 vCPUs (Intel Xeon).", "Together these used 26 vCPU-minutes."]}}